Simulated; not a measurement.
{"material": "amorphous SiO₂/largely crystalline HfO₂ with an oxide layer of 75% Ca and 25% La", "family": "dipole layers between amorphous silica and largely crystalline hafnia", "design": {"dopant": "La", "codopant": "Ca", "share": 75}, "added_cations_1e14_per_cm2": {"Ca": 5.44, "La": 1.81}, "method": "Learned potentials made this structure. NEP89 quenched the two films, and PET-MAD relaxed them, and then, with every mass set to 25 u, melted the middle of the stack at 5000 K, held it at 3200 K for 4.5 ps, cooled it to 1400 K in 9 ps and then to 100 K, and relaxed it. r²SCAN at 500 eV (PAW, Γ point, dipole correction) then relaxed it for up to 12 steps, towards 0.12 eV/Å. Atoms tagged 0 stayed where the potentials put them, and those tagged 2 moved as one body. The undoped stacks' and crystalline oxides' values were calculated beforehand in the DFT code, with the same PAW files. A threshold shift is the vacuum step of a blank, which is the same stack with a layer of HfO₂, less this stack's.", "check_against_measurements": "This method missed its check: for six elements, differences between mean shifts were 0.32 V off, where 0.25 was allowed and predicting no change gives 0.44. That supports a large change's direction, and not its size. The other quantities are unchecked. No measured shift was compared for Ca.", "limits": "There is no silicon channel, gate metal or fixed charge, and the layer was put at the interface by hand. The potentials have no explicit long-range electrostatics. PET-MAD's energies favour large dipoles more than r²SCAN's do, so it probably exaggerates differences between layers. The slab's free faces can set its gap. The melt's height is fixed by an assumed volume for each oxide, which the added thickness mostly repeats.", "note": "This is one small glass. Its step scatters from glass to glass by 0.6 to 1.2 V, depending on the layer, so only the mean of many is a prediction. A state's shares are as the DFT code divides it among the atoms, and another division would give other shares.", "zero_of_the_shifts": "The blank only adds HfO₂ to HfO₂, which should shift nothing, yet its vacuum step lies 0.26 ± 0.05 V from that of the stack with no layer, for an unknown cause. So the zero of these shifts is unsure by about that much, and those from the blank were mostly more negative than the measured ones.", "threshold_shift_of_all_cells_V": {"mean": -0.811, "standard_error": 0.077, "cells": 128, "mean_from_the_stack_with_no_layer": -0.547}, "r2SCAN": {"vacuum_step_hafnia_less_silica_eV": -1.346, "slab_gap_eV": 3.399, "highest_filled_state_shares": {"Si": 0.0, "O": 0.92, "Hf": 0.0, "Ca": 0.08, "La": 0.0}, "lowest_empty_state_shares": {"Si": 0.0, "O": 0.4, "Hf": 0.6, "Ca": 0.0, "La": 0.0}, "threshold_shift_V": -0.198, "largest_force_left_eV_per_angstrom": 0.051, "dopants": {"Ca": {"effective_coordination_number": 4.3, "oxygen_bond_angstrom": 2.314, "share_of_its_oxygens_on_Si": 0.27, "share_of_its_oxygens_on_Hf": 0.73}, "La": {"effective_coordination_number": 6.21, "oxygen_bond_angstrom": 2.493, "share_of_its_oxygens_on_Si": 0.5, "share_of_its_oxygens_on_Hf": 0.5}}, "Si_O_Si_bridges": 43, "oxygens_on_one_Si": 10, "O_O_bonds": 0}, "structure_from_the_learned_potentials": {"cell_angstrom": [10.5, 10.5, 29.0], "elements": "Si O Si Si Si O O O O Si O O Si O O O O O Si O O Si O O Si Si O Si O Si O O O O Si O O Si O Si O O O Si Si O Si Si Si O Si O O O Si O O O O O O O O Si O O O O O Si O O Hf O Hf O O O O O O Hf O O O Hf Hf O Hf O O Hf Hf Hf O O Hf O Hf O O Hf Hf Hf O Hf O O O Hf O O Hf Hf Hf O O O O O O Hf O O Hf O O O O O O O O O O Hf O O Hf Hf O O O O O Ca Ca Ca Ca Ca O O O O O La La Ca O O O", "tags": "00001001110001000001110011011001110110111000011011000011100110111100100022121212221221212222211121112112212222112212212112211122222111111211111111111111111111111", "positions_angstrom": [[8.664, 9.329, 6.361], [10.185, 8.838, 6.3], [7.684, 6.596, 6.214], [7.259, 2.282, 8.64], [0.385, 6.63, 16.304], [2.057, 10.131, 6.282], [5.978, 1.662, 7.846], [4.305, 6.872, 12.417], [0.768, 7.076, 17.932], [2.8, 2.369, 9.203], [9.453, 3.037, 5.367], [3.985, 9.291, 7.757], [4.941, 5.082, 6.387], [10.211, 0.114, 9.489], [10.035, 4.465, 7.616], [1.264, 8.725, 8.346], [8.048, 9.364, 7.881], [1.68, 3.224, 8.414], [7.469, 8.053, 8.681], [3.692, 0.122, 12.319], [3.655, 7.342, 9.809], [2.344, 0.502, 11.563], [6.226, 5.941, 5.871], [8.746, 0.332, 5.751], [5.272, 4.339, 9.284], [3.907, 6.245, 11.01], [8.416, 2.32, 7.525], [9.108, 0.782, 10.49], [4.167, 3.183, 9.407], [5.539, 1.998, 6.301], [4.389, 0.881, 6.03], [2.65, 5.236, 11.312], [10.309, 8.273, 10.664], [7.78, 1.291, 9.771], [3.386, 0.126, 7.072], [2.369, 1.852, 10.666], [0.439, 4.846, 10.088], [2.026, 5.938, 6.235], [8.695, 10.144, 11.578], [5.202, 10.294, 11.732], [6.77, 3.701, 9.252], [6.88, 1.986, 5.378], [7.811, 8.13, 5.613], [4.512, 8.522, 9.059], [0.859, 4.606, 8.53], [9.718, 2.003, 11.328], [0.12, 2.045, 12.695], [1.22, 8.806, 6.724], [1.057, 4.883, 11.613], [5.168, 5.271, 10.593], [9.922, 4.499, 5.987], [8.8, 5.603, 5.592], [1.813, 5.718, 7.836], [5.887, 7.891, 8.54], [8.844, 8.506, 11.394], [0.528, 5.915, 12.689], [1.682, 5.608, 16.167], [4.932, 5.23, 7.991], [3.539, 5.602, 5.769], [1.94, 9.753, 10.622], [1.22, 0.788, 12.713], [0.9, 5.006, 5.471], [4.938, 9.663, 10.216], [0.671, 9.302, 9.74], [7.811, 8.02, 10.238], [0.41, 7.938, 15.368], [4.967, 3.49, 6.077], [1.839, 7.519, 5.982], [8.584, 10.125, 16.092], [8.409, 1.913, 5.954], [7.998, 6.759, 7.829], [3.024, 1.074, 8.315], [6.261, 5.271, 22.107], [7.372, 3.521, 21.816], [4.928, 10.343, 19.494], [10.094, 0.019, 21.619], [0.915, 5.362, 19.917], [7.703, 1.772, 23.63], [6.913, 5.683, 13.713], [4.894, 1.768, 23.582], [10.093, 3.514, 21.615], [3.596, 0.018, 23.205], [6.378, 1.831, 15.128], [2.124, 0.018, 21.813], [7.374, 0.023, 21.817], [4.546, 8.208, 16.475], [1.009, 1.768, 22.096], [8.576, 7.587, 18.26], [1.011, 8.768, 22.098], [2.452, 8.769, 23.628], [2.451, 1.771, 23.622], [8.848, 3.518, 23.203], [1.01, 5.267, 22.097], [10.027, 3.571, 19.526], [8.952, 2.07, 18.883], [6.157, 3.634, 17.733], [6.261, 8.772, 22.105], [2.03, 1.537, 16.1], [2.106, 8.922, 18.403], [0.601, 0.004, 17.897], [4.845, 0.021, 21.622], [4.834, 7.01, 19.489], [5.873, 7.331, 13.675], [8.848, 0.021, 23.205], [7.705, 5.27, 23.633], [1.886, 1.831, 18.0], [10.146, 1.769, 23.575], [4.895, 5.27, 23.581], [2.123, 7.018, 21.815], [6.258, 1.772, 22.106], [5.932, 7.276, 17.722], [5.89, 9.162, 12.694], [3.597, 7.018, 23.207], [3.594, 3.518, 23.206], [9.825, 0.24, 19.468], [10.091, 7.017, 21.615], [4.894, 8.768, 23.578], [3.551, 8.701, 19.754], [2.452, 5.268, 23.627], [8.095, 10.179, 18.798], [3.659, 5.263, 19.579], [8.85, 7.019, 23.206], [7.704, 8.775, 23.632], [0.789, 1.786, 19.968], [2.191, 5.217, 18.203], [3.366, 7.085, 17.885], [4.843, 7.019, 21.622], [10.146, 5.267, 23.572], [4.843, 3.519, 21.623], [2.124, 3.52, 21.81], [10.146, 8.764, 23.574], [6.115, 5.345, 19.955], [0.502, 8.804, 19.907], [6.052, 8.703, 20.041], [3.118, 0.428, 18.77], [7.479, 8.964, 17.314], [8.886, 5.168, 19.334], [7.373, 7.022, 21.822], [5.043, 3.676, 19.342], [9.916, 6.911, 19.505], [5.734, 1.734, 19.832], [0.8, 3.634, 17.991], [5.643, 10.005, 17.578], [8.472, 7.963, 12.83], [6.06, 1.124, 12.073], [7.506, 5.529, 17.591], [5.954, 3.489, 13.26], [9.175, 6.195, 13.904], [7.209, 1.639, 17.427], [4.243, 2.514, 15.805], [4.336, 7.016, 14.976], [2.806, 9.25, 16.558], [9.743, 1.646, 13.983], [9.462, 5.877, 16.184], [6.389, 8.548, 15.386], [0.552, 10.328, 15.383], [7.415, 0.205, 13.992], [2.788, 5.587, 14.065], [4.105, 3.88, 14.213], [0.92, 3.451, 12.46], [3.371, 3.305, 18.035]]}, "structure_after_r2SCAN": {"cell_angstrom": [10.5, 10.5, 29.0], "elements": "Si O Si Si Si O O O O Si O O Si O O O O O Si O O Si O O Si Si O Si O Si O O O O Si O O Si O Si O O O Si Si O Si Si Si O Si O O O Si O O O O O O O O Si O O O O O Si O O Hf O Hf O O O O O O Hf O O O Hf Hf O Hf O O Hf Hf Hf O O Hf O Hf O O Hf Hf Hf O Hf O O O Hf O O Hf Hf Hf O O O O O O Hf O O Hf O O O O O O O O O O Hf O O Hf Hf O O O O O Ca Ca Ca Ca Ca O O O O O La La Ca O O O", "tags": "00001001110001000001110011011001110110111000011011000011100110111100100022121212221221212222211121112112212222112212212112211122222111111211111111111111111111111", "positions_angstrom": [[8.664, 9.329, 6.361], [10.185, 8.838, 6.3], [7.684, 6.596, 6.214], [7.259, 2.282, 8.64], [0.503, 7.063, 16.055], [2.057, 10.131, 6.282], [5.978, 1.662, 7.846], [4.49, 7.012, 12.295], [0.88, 7.55, 17.655], [2.814, 2.378, 9.188], [9.453, 3.037, 5.367], [3.985, 9.291, 7.757], [4.941, 5.082, 6.387], [10.226, 0.112, 9.403], [10.035, 4.465, 7.616], [1.264, 8.725, 8.346], [8.048, 9.364, 7.881], [1.68, 3.224, 8.414], [7.469, 8.053, 8.681], [3.695, 0.126, 12.309], [3.653, 7.335, 9.757], [2.356, 0.537, 11.552], [6.226, 5.941, 5.871], [8.746, 0.332, 5.751], [5.29, 4.335, 9.269], [3.999, 6.296, 10.97], [8.416, 2.32, 7.525], [9.164, 0.814, 10.408], [4.181, 3.189, 9.383], [5.539, 1.998, 6.301], [4.389, 0.881, 6.03], [2.731, 5.328, 11.3], [10.294, 8.29, 10.644], [7.791, 1.28, 9.754], [3.386, 0.126, 7.072], [2.403, 1.882, 10.66], [0.48, 4.934, 10.07], [2.026, 5.938, 6.235], [8.779, 10.211, 11.548], [5.199, 10.414, 11.627], [6.79, 3.709, 9.236], [6.88, 1.986, 5.378], [7.811, 8.13, 5.613], [4.512, 8.522, 9.059], [0.859, 4.606, 8.53], [9.824, 2.073, 11.148], [0.149, 2.192, 12.552], [1.22, 8.806, 6.724], [1.132, 5.014, 11.572], [5.225, 5.268, 10.581], [9.922, 4.499, 5.987], [8.8, 5.603, 5.592], [1.813, 5.718, 7.836], [5.887, 7.891, 8.54], [8.843, 8.565, 11.37], [0.633, 6.083, 12.622], [1.813, 6.062, 15.929], [4.932, 5.23, 7.991], [3.539, 5.602, 5.769], [1.907, 9.784, 10.645], [1.225, 0.911, 12.677], [0.9, 5.006, 5.471], [4.89, 9.713, 10.159], [0.673, 9.309, 9.728], [7.798, 8.066, 10.236], [0.499, 8.337, 15.088], [4.967, 3.49, 6.077], [1.839, 7.519, 5.982], [8.651, 10.547, 15.893], [8.409, 1.913, 5.954], [7.998, 6.759, 7.829], [3.024, 1.074, 8.315], [6.389, 5.762, 21.824], [7.501, 4.012, 21.533], [5.038, 10.826, 19.218], [10.222, 0.51, 21.336], [1.054, 5.841, 19.643], [7.831, 2.263, 23.347], [6.986, 5.818, 13.667], [5.022, 2.26, 23.299], [10.221, 4.005, 21.331], [3.725, 0.509, 22.922], [6.447, 2.192, 14.883], [2.253, 0.509, 21.53], [7.502, 0.514, 21.534], [4.642, 8.644, 16.215], [1.137, 2.259, 21.812], [8.695, 8.054, 18.016], [1.139, 9.26, 21.815], [2.581, 9.26, 23.345], [2.58, 2.262, 23.338], [8.977, 4.01, 22.92], [1.139, 5.758, 21.814], [10.157, 4.045, 19.24], [9.106, 2.549, 18.562], [6.29, 4.085, 17.459], [6.39, 9.264, 21.822], [2.111, 1.972, 15.844], [2.237, 9.406, 18.153], [0.704, 0.464, 17.641], [4.973, 0.512, 21.339], [4.946, 7.484, 19.226], [6.068, 7.545, 13.545], [8.976, 0.512, 22.922], [7.833, 5.761, 23.349], [1.987, 2.29, 17.724], [10.275, 2.26, 23.292], [5.023, 5.761, 23.298], [2.251, 7.51, 21.531], [6.387, 2.263, 21.823], [6.037, 7.73, 17.479], [6.013, 9.338, 12.528], [3.725, 7.509, 22.923], [3.723, 4.01, 22.922], [9.94, 0.717, 19.201], [10.22, 7.508, 21.332], [5.023, 9.259, 23.295], [3.677, 9.19, 19.512], [2.58, 5.759, 23.344], [8.191, 10.682, 18.565], [3.795, 5.725, 19.299], [8.979, 7.51, 22.923], [7.833, 9.266, 23.349], [0.905, 2.263, 19.695], [2.322, 5.664, 17.942], [3.471, 7.578, 17.658], [4.972, 7.51, 21.339], [10.275, 5.758, 23.288], [4.972, 4.01, 21.34], [2.252, 4.011, 21.527], [10.275, 9.255, 23.291], [6.248, 5.825, 19.669], [0.635, 9.282, 19.638], [6.184, 9.191, 19.747], [3.229, 0.886, 18.481], [7.553, 9.412, 17.132], [9.026, 5.641, 19.071], [7.501, 7.513, 21.539], [5.178, 4.142, 19.059], [10.055, 7.381, 19.23], [5.853, 2.212, 19.561], [0.936, 4.105, 17.717], [5.706, 10.46, 17.297], [8.419, 7.998, 12.784], [5.971, 1.305, 11.882], [7.606, 5.99, 17.362], [5.958, 3.771, 13.045], [9.232, 6.203, 13.774], [7.37, 2.1, 17.12], [4.348, 2.863, 15.61], [4.48, 7.351, 14.808], [2.889, 9.681, 16.277], [9.709, 1.885, 13.806], [9.605, 6.254, 16.001], [6.529, 8.907, 15.176], [0.619, 10.688, 15.185], [7.428, 0.495, 13.826], [2.912, 5.942, 13.903], [4.152, 4.194, 14.019], [0.95, 3.582, 12.374], [3.494, 3.744, 17.788]]}, "run_times": ["melt and quench of 2 cells with the learned potential PET-MAD, 64 runs (161 atoms): 1,942 to 5,912 s each on 4 vCPUs (AMD EPYC, Intel Xeon).", "r²SCAN relaxation, 128 runs (161 atoms): 113 to 760 s each on 16 vCPUs (AMD EPYC, Intel Xeon).", "HSE06 single point, 4 runs (161 atoms): 579 to 783 s each on 16 vCPUs (AMD EPYC, Intel Xeon)."]}